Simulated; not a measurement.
{"formula": "Sr2Ag4Zn3Ga", "space_group": "P-4m2", "property": "optical response and colour of a metal", "method": {"name": "r²SCAN", "program": "dft", "known_error": "In our tests on 21 metals, its reflectance near 633 nm missed the measured one by 4 percentage points in the median, but by 19 to 28 in copper, TiN and AuAl₂, and in an earlier test by 38 in VN."}, "notes": ["The spectrum is that of independent particles, without local fields or spin–orbit coupling. The free electrons' damping isn't calculated, but taken as 0.1 eV. The transitions between bands are smeared by 0.1 eV, and their lifetimes, which would smooth peaks and dips, are left out.", "A reflectance is a flat surface's at normal incidence, and the colour is that of its mirror reflection in daylight. They and ε are means over polarisations. The film is free-standing and has that mean ε, and the sunlight is AM1.5G. The sphere is far smaller than the wavelength, and a value for a range is a mean over photon energy.", "r²SCAN puts the filled d bands of Ag too high, so any transitions from them begin too low, in a true metal by some tenths of an eV.", "The lowest plasmon is taken as the first energy at which ε₁ rises through zero with an ε₂ under 2, or under 5 if that zero is sharp. The strongest peak of energy loss can lie far higher. Over 8 eV ε₁ often grazes zero, so the plasmon can be many eV wide, and another zero could have counted. Its energy hasn't been tested against measurement."], "structure": {"cell": {"a": 4.594, "c": 10.309}, "sites": [["Sr", "2g", 0, 0.5, 0.2505], ["Ag", "1a", 0, 0, 0], ["Ag", "1b", 0.5, 0.5, 0], ["Ag", "2g", 0, 0.5, 0.6263], ["Zn", "1c", 0.5, 0.5, 0.5], ["Zn", "2g", 0, 0.5, 0.8768], ["Ga", "1d", 0, 0, 0.5]], "relaxed_in": "r²SCAN", "starting_structure": "a calculated one from the Alexandria database"}, "values": {"unscreened_plasma_energy_of_free_electrons_eV": 4.92, "least_unscreened_plasma_energy_over_polarisations_eV": 3.97, "polarisation_of_plasmon_and_onset": "across c", "lowest_plasmon_eV": 8.86, "interband_onset_eV": null, "reflectance_percent": {"450 nm": 77, "550 nm": 79, "633 nm": 80, "650 nm": 80}, "permittivity_at_633_nm": {"ε1": -19, "ε2": 12}, "interband_ε2": {"0.5 eV": 110, "0.75 eV": 63, "1 eV": 42, "1.25 eV": 32, "1.5 eV": 24, "2 eV": 11, "3 eV": 3.3, "5 eV": 3.6}, "plasmonic_quality_−ε1/ε2_at_633_nm": 1.6, "colour_CIELAB": {"L*": 91, "a*": -1, "b*": 2, "C*": 2}, "sunlight_absorbed_by_an_opaque_piece_percent": 21, "daylight_through_a_10_nm_film_percent": 33, "width_of_hyperbolic_range_eV": 0.0, "absorption_of_a_small_sphere_in_water_um2_per_um3": {"400 to 700 nm": 21, "700 to 1350 nm": 3.0}, "mean_interband_ε2_from_800_to_2500_nm": 49}, "ground_state": {"method": "r²SCAN", "program": "dft", "energy_above_hull_meV_per_atom": 59, "magnetic_order": "none"}, "notes_on_the_results": {"notes": ["The free electrons' plasma energy is 4.92 eV (5.3 across c and 4.0 along c). The plasmon is given for light polarised across c, where the crystal conducts best. That polarisation's ε₁ first rises through zero at 4.59 eV, but with an ε₂ of 2.7 that is too damped to count as a plasmon. With such a loss a zero counts only if its width is under a fifth of its energy, and this one's width is 2.07 eV. The lowest zero that is sharp, or has little loss, is the plasmon at 8.86 eV.", "Up to 8 eV, the mean ε₂ of the transitions between bands has a local peak of 4.2 at 5.5 eV. For light polarised across c, the ε₂ of the transitions between bands is already over 1 at 0.3 eV, the lowest energy that is looked at, so no onset is given. A clear window, in which it stays under 1 just above the plasmon, is looked for only where the plasmon lies under 5 eV.", "At 633 nm, depending on the polarisation, it reflects 81% across c and 77% along c, a contrast of 4 points.", "Between 0.5 and 5 eV, a small sphere of it in water absorbs with its most prominent peak at 3.56 eV, where its cross-section for each volume is 192 μm² per μm³ and ε is −3.5 + 1.8i for the polarisation that absorbs most. The sphere's plasmon needs ε₁ near −3.5 and a small ε₂.", "From 5.24 eV to 5.50 eV, ε₁ is negative for one polarisation and positive for another, and that is the widest of several such stretches. But to count as hyperbolic it has to be larger in size than ε₂ in both, and no such range is 0.05 eV wide. Within that stretch it comes nearest at 5.41 eV, where ε is −0.22 + 4.1i across c and 0.27 + 4.5i along c."]}, "run_times": {"this_property": ["r²SCAN single point with independent-particle optics (10 atoms, 294 k-points, 147-point k-mesh for the optics, 148 bands, k·p interpolation between the k-points): 1.8 min on 4 vCPUs (AMD EPYC)."]}}